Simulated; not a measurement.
{"formula": "FeAl2", "space_group": "Fddd", "property": "effective masses", "method": {"name": "r²SCAN without spin–orbit coupling or phonons, as the bare bands' conductivity masses, averaged over each edge's carriers at 300 K", "program": "The DFT code and BoltzTraP2 26.3.1", "known_error": "We have no test on magnets, whose masses depend strongly on the functional."}, "notes": ["A carrier's mass is the harmonic mean over directions.", "The distance to the next band is the least at one k-point, among the states within 0.1 eV of the edge.", "The moments are held in their order, which a real crystal may have lost at 300 K. Another order, even of nearly the same energy, can halve or double a heavy mass.", "Coordinates of k are in the reciprocal axes of the conventional cell.", "The remaining notes are on the crystal's structure and ground state.", "r²SCAN puts the magnetic metals Cr, Fe and Co too low in energy beside many of their compounds, so one that has been made can seem unstable, most of all where that element is among its competing phases.", "In an intermetallic compound, boride, carbide or silicide of a transition metal, the gap in r²SCAN can be too wide as well as too narrow.", "r²SCAN can choose the wrong magnetic order, or give one to a crystal that really has none."], "caution": "Some of these results are doubtful; see the notes after them.", "values": {"electron_mass_mₑ": 0.69, "electron_masses_by_direction_mₑ": {"along c": 0.35, "along a": 1.3, "along b": 1.4}, "electron_density_of_states_mass_mₑ": 1.3, "effective_density_of_conduction_states_at_300_K_per_cm3": 3.9e+19, "conduction_bottom_at": "near k = (0, 1, 0.39)", "distance_to_the_next_conduction_band_of_its_spin_eV": 1.07, "hole_mass_mₑ": 1.6, "hole_masses_by_direction_mₑ": {"along b": 1.4, "along c": 1.5, "along a": 1.9}, "hole_density_of_states_mass_mₑ": 4.3, "effective_density_of_valence_states_at_300_K_per_cm3": 2.2e+20, "valence_top_at": "near k = (0.43, 0, 0.86)", "distance_to_the_next_valence_band_of_its_spin_eV": 0.03}, "structure": {"origin_choice": 2, "cell": {"a": 4.653, "b": 7.807, "c": 8.612}, "sites": [["Fe", "8a", 0.125, 0.125, 0.125], ["Al", "16f", 0.125, 0.4511, 0.125]], "relaxed_in": "r²SCAN", "starting_structure": "a calculated one from the Alexandria database"}, "ground_state": {"method": "r²SCAN", "program": "dft", "energy_above_hull_meV_per_atom": 31, "magnetic_order": "antiferromagnetic"}, "notes_on_the_results": {"notes": ["The real crystal may be a metal, without these band edges.", "The remaining notes are on the crystal's structure and ground state.", "The crystal lies 31 meV per atom above another structure of this formula, one built by analogy with a form of RuAl₂, in space group I4/mmm."]}, "run_times": {"this_property": ["r²SCAN single point with band energies, 2 runs (6 atoms, 8×8×8 k-mesh, spin-polarised): 12 s (bands at 1 k-point) and 18 s (bands at 125 k-points) on 4 vCPUs (AMD EPYC).", "r²SCAN single point with band energies, 4 runs (6 atoms, 8×8×8 k-mesh, spin-polarised): from 8 s (bands at 277 k-points) to 13 s (bands at 320 k-points) on 16 vCPUs (AMD EPYC), summing to 42 s.", "BoltzTraP2, band interpolation and Boltzmann transport (6 atoms, 8 bands, 608 irreducible k-points): 22 s on 4 vCPUs (AMD EPYC).", "Together these used 15 vCPU-minutes."]}}